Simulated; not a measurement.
{"material": "amorphous Nd₀.₇Al₀.₃O₁.₅ on 4H-SiC", "family": "amorphous insulators on GaN and silicon carbide", "design": {"channel": "4H-SiC", "host": "Nd", "guest": "Al", "share": 0.3, "nitrogen": 0}, "what": "one periodic stack of amorphous Nd₀.₇Al₀.₃O₁.₅ and 4H-SiC(0001), with two interfaces", "formula": "Al12Nd28C120H24O72Si120", "method": "Quenched from the melt with the learned potential PET-MAD, and partly relaxed in r²SCAN (our DFT code) with the channel's inner planes held. The barriers use this stack's line-up, HSE06 edges for the channel, and dielectric-dependent PBE0 edges for the vibrating glass. The channel is two mirrored halves, whose backs are capped with hydrogen and face each other across a gap.", "check_against_measurements": {"summary": "Barriers for holes were compared with 18 photoemission values from three groups, mostly of simple oxides on GaN. A change of insulator within one group's values was 0.63 eV off, against 1.03 eV for predicting no change, but among the metal oxides alone it was hardly better than predicting no change. Barriers for electrons failed the same check (1.6 eV off, no better than no change), and oxynitrides, the interface's own dipole and the other properties are unchecked.", "properties": {"barrier for holes": {"bar": "missed, with an error in a change of 0.63 eV, where 0.5 was allowed and predicting no change gives 1.03", "least_change_taken_as_resolved": "0.65 eV"}}, "failed": {"barrier for electrons": "an error in a change of 1.63 eV, against a bar of 0.50 and 1.60 for predicting no change"}}, "known_limit": "Against 12 measured cases on GaN and SiC, ten of this method's conduction edges were within about 0.8 eV, as often high as low. MgO's was about 3 eV too low, and that of an oxide of Al and Ti 1.5 eV too high. So a change in the barrier for electrons between insulators was no better than predicting none. Where our DFT code holds a lanthanide's 4f shell in the core, it uses pslibrary's PAW files with an added f projector. That projector was set by agreement with VASP, so a repeat in VASP isn't wholly independent.", "caveats": ["The learned potential treated Nd as La. DFT has Nd with its 4f shell in the core, so the edges leave out any 4f levels.", "By our own rule, a cell is partly crystallised if its cations' strongest Bragg peak is over half a perfect crystal's. Glassy ones have 0.15 to 0.4 of it, and some lie between.", "The hybrid's gaps of these glasses can miss those of real films by about 2 eV either way. Silica's is 9.9 eV against a measured 8.9 (Afanas'ev and Stesmans, 2000), and MgO's barriers on GaN are 2.3 eV for holes and 0.1 for electrons, against a measured 1.2 and 2.8 (Supardan and colleagues, 2019)."], "quench_ps": 13.8, "partly_crystallised": false, "strongest_bragg_peak_of_the_cations": 0.218, "barriers_ev": {"electrons": -0.351, "holes": 2.936}, "r2scan_gap_at_one_k_point_ev": 1.321, "largest_force_left_ev_angstrom": 0.146, "structure_from_learned_potential": {"lattice_angstrom": [[9.228, 5.328, 0.0], [-9.228, 5.328, 0.0], [0.0, 0.0, 47.417]], "sites_fractional": [["Si", 0.0013, 0.495, 0.5777], ["Si", 0.1536, 0.8192, 0.5762], ["Si", 0.0051, 0.0018, 0.579], ["Si", 0.1702, 0.333, 0.5771], ["Si", 0.3263, 0.663, 0.5774], ["Si", 0.3345, 0.1719, 0.5782], ["Si", 0.4978, 0.5071, 0.5774], ["Si", 0.662, 0.835, 0.5786], ["Si", 0.4898, 0.9945, 0.5801], ["Si", 0.6654, 0.3393, 0.5803], ["Si", 0.8273, 0.6747, 0.5773], ["Si", 0.8352, 0.1651, 0.5797], ["C", 0.1621, 0.6607, 0.5631], ["C", 0.3259, 0.9968, 0.5662], ["C", 0.1677, 0.1662, 0.5643], ["C", 0.3313, 0.5008, 0.5636], ["C", 0.4952, 0.8334, 0.5652], ["C", 0.501, 0.3378, 0.5654], ["C", 0.6624, 0.6705, 0.5638], ["C", 0.8342, 0.9995, 0.5661], ["C", 0.6637, 0.1665, 0.568], ["C", 0.8336, 0.5036, 0.5666], ["C", 0.9965, 0.8342, 0.5639], ["C", 0.9987, 0.3289, 0.5647], ["Si", 0.1658, 0.6653, 0.5241], ["Si", 0.3321, 0.9994, 0.5254], ["Si", 0.1667, 0.1662, 0.5248], ["Si", 0.3331, 0.5002, 0.5244], ["Si", 0.4993, 0.8336, 0.5252], ["Si", 0.5004, 0.3342, 0.5252], ["Si", 0.6658, 0.6676, 0.5245], ["Si", 0.8337, 0.0001, 0.5255], ["Si", 0.6661, 0.1666, 0.5261], ["Si", 0.8332, 0.5006, 0.5256], ["Si", 0.9993, 0.8338, 0.5245], ["Si", 0.9996, 0.3322, 0.5249], ["C", 0.1667, 0.5, 0.5117], ["C", 0.3333, 0.8333, 0.5117], ["C", 0.1667, 1.0, 0.5117], ["C", 0.3333, 0.3333, 0.5117], ["C", 0.5, 0.6667, 0.5117], ["C", 0.5, 0.1667, 0.5117], ["C", 0.6667, 0.5, 0.5117], ["C", 0.8333, 0.8333, 0.5117], ["C", 0.6667, 1.0, 0.5117], ["C", 0.8333, 0.3333, 0.5117], ["C", 0.0, 0.6667, 0.5117], ["C", 0.0, 0.1667, 0.5117], ["Si", 0.1667, 0.5, 0.4717], ["Si", 0.3333, 0.8333, 0.4717], ["Si", 0.1667, 1.0, 0.4717], ["Si", 0.3333, 0.3333, 0.4717], ["Si", 0.5, 0.6667, 0.4717], ["Si", 0.5, 0.1667, 0.4717], ["Si", 0.6667, 0.5, 0.4717], ["Si", 0.8333, 0.8333, 0.4717], ["Si", 0.6667, 1.0, 0.4717], ["Si", 0.8333, 0.3333, 0.4717], ["Si", 0.0, 0.6667, 0.4717], ["Si", 0.0, 0.1667, 0.4717], ["C", 0.1667, 0.6667, 0.4584], ["C", 0.3333, 0.0, 0.4584], ["C", 0.1667, 0.1667, 0.4584], ["C", 0.3333, 0.5, 0.4584], ["C", 0.5, 0.8333, 0.4584], ["C", 0.5, 0.3333, 0.4584], ["C", 0.6667, 0.6667, 0.4584], ["C", 0.8333, 0.0, 0.4584], ["C", 0.6667, 0.1667, 0.4584], ["C", 0.8333, 0.5, 0.4584], ["C", 0.0, 0.8333, 0.4584], ["C", 0.0, 0.3333, 0.4584], ["Si", 0.1667, 0.6667, 0.4186], ["Si", 0.3333, 0.0, 0.4186], ["Si", 0.1667, 0.1667, 0.4186], ["Si", 0.3333, 0.5, 0.4186], ["Si", 0.5, 0.8333, 0.4186], ["Si", 0.5, 0.3333, 0.4186], ["Si", 0.6667, 0.6667, 0.4186], ["Si", 0.8333, 0.0, 0.4186], ["Si", 0.6667, 0.1667, 0.4186], ["Si", 0.8333, 0.5, 0.4186], ["Si", 0.0, 0.8333, 0.4186], ["Si", 0.0, 0.3333, 0.4186], ["C", 1.0, 0.5, 0.4055], ["C", 0.1667, 0.8333, 0.4055], ["C", 0.0, 0.0, 0.4055], ["C", 0.1667, 0.3333, 0.4055], ["C", 0.3333, 0.6667, 0.4055], ["C", 0.3333, 0.1667, 0.4055], ["C", 0.5, 0.5, 0.4055], ["C", 0.6667, 0.8333, 0.4055], ["C", 0.5, 1.0, 0.4055], ["C", 0.6667, 0.3333, 0.4055], ["C", 0.8333, 0.6667, 0.4055], ["C", 0.8333, 0.1667, 0.4055], ["Si", 1.0, 0.5, 0.3655], ["Si", 0.1667, 0.8333, 0.3655], ["Si", 0.0, 0.0, 0.3655], ["Si", 0.1667, 0.3333, 0.3655], ["Si", 0.3333, 0.6667, 0.3655], ["Si", 0.3333, 0.1667, 0.3655], ["Si", 0.5, 0.5, 0.3655], ["Si", 0.6667, 0.8333, 0.3655], ["Si", 0.5, 1.0, 0.3655], ["Si", 0.6667, 0.3333, 0.3655], ["Si", 0.8333, 0.6667, 0.3655], ["Si", 0.8333, 0.1667, 0.3655], ["C", 0.1667, 0.6667, 0.3522], ["C", 0.3333, 0.0, 0.3522], ["C", 0.1667, 0.1667, 0.3522], ["C", 0.3333, 0.5, 0.3522], ["C", 0.5, 0.8333, 0.3522], ["C", 0.5, 0.3333, 0.3522], ["C", 0.6667, 0.6667, 0.3522], ["C", 0.8333, 0.0, 0.3522], ["C", 0.6667, 0.1667, 0.3522], ["C", 0.8333, 0.5, 0.3522], ["C", 0.0, 0.8333, 0.3522], ["C", 0.0, 0.3333, 0.3522], ["H", 0.1667, 0.6667, 0.3297], ["H", 0.3333, 0.0, 0.3297], ["H", 0.1667, 0.1667, 0.3297], ["H", 0.3333, 0.5, 0.3297], ["H", 0.5, 0.8333, 0.3297], ["H", 0.5, 0.3333, 0.3297], ["H", 0.6667, 0.6667, 0.3297], ["H", 0.8333, 0.0, 0.3297], ["H", 0.6667, 0.1667, 0.3297], ["H", 0.8333, 0.5, 0.3297], ["H", 0.0, 0.8333, 0.3297], ["H", 0.0, 0.3333, 0.3297], ["Si", 0.999, 0.501, 0.0026], ["Si", 0.1677, 0.8356, 0.0008], ["Si", 0.9972, 0.0003, 0.999], ["Si", 0.1669, 0.336, 0.0003], ["Si", 0.3285, 0.6645, 0.0011], ["Si", 0.3331, 0.1683, 0.9983], ["Si", 0.4948, 0.4998, 0.0001], ["Si", 0.6666, 0.8382, 0.0006], ["Si", 0.5002, 0.0006, 0.9987], ["Si", 0.6679, 0.3365, 0.0004], ["Si", 0.8356, 0.6673, 0.0013], ["Si", 0.8346, 0.1712, 0.9992], ["C", 0.166, 0.669, 0.0144], ["C", 0.3344, 0.0025, 0.0122], ["C", 0.1661, 0.1674, 0.0123], ["C", 0.3317, 0.5007, 0.0142], ["C", 0.4972, 0.8332, 0.013], ["C", 0.4984, 0.3346, 0.0127], ["C", 0.6663, 0.6675, 0.0122], ["C", 0.8333, 0.0036, 0.0132], ["C", 0.666, 0.1672, 0.0126], ["C", 0.8328, 0.5013, 0.0146], ["C", 0.0005, 0.8354, 0.0134], ["C", 0.0003, 0.3345, 0.0136], ["Si", 0.1668, 0.6673, 0.0538], ["Si", 0.3338, 0.0008, 0.0527], ["Si", 0.1667, 0.1667, 0.0526], ["Si", 0.333, 0.4999, 0.0536], ["Si", 0.4996, 0.8337, 0.053], ["Si", 0.4992, 0.3332, 0.0528], ["Si", 0.6665, 0.6667, 0.0529], ["Si", 0.8335, 0.001, 0.053], ["Si", 0.6664, 0.1663, 0.0527], ["Si", 0.833, 0.5001, 0.0538], ["Si", 0.0002, 0.834, 0.0532], ["Si", 0.9998, 0.3329, 0.0533], ["C", 0.1667, 0.5, 0.0663], ["C", 0.3333, 0.8333, 0.0663], ["C", 0.1667, 1.0, 0.0663], ["C", 0.3333, 0.3333, 0.0663], ["C", 0.5, 0.6667, 0.0663], ["C", 0.5, 0.1667, 0.0663], ["C", 0.6667, 0.5, 0.0663], ["C", 0.8333, 0.8333, 0.0663], ["C", 0.6667, 1.0, 0.0663], ["C", 0.8333, 0.3333, 0.0663], ["C", 0.0, 0.6667, 0.0663], ["C", 0.0, 0.1667, 0.0663], ["Si", 0.1667, 0.5, 0.1062], ["Si", 0.3333, 0.8333, 0.1062], ["Si", 0.1667, 1.0, 0.1062], ["Si", 0.3333, 0.3333, 0.1062], ["Si", 0.5, 0.6667, 0.1062], ["Si", 0.5, 0.1667, 0.1062], ["Si", 0.6667, 0.5, 0.1062], ["Si", 0.8333, 0.8333, 0.1062], ["Si", 0.6667, 1.0, 0.1062], ["Si", 0.8333, 0.3333, 0.1062], ["Si", 0.0, 0.6667, 0.1062], ["Si", 0.0, 0.1667, 0.1062], ["C", 0.1667, 0.6667, 0.1195], ["C", 0.3333, 0.0, 0.1195], ["C", 0.1667, 0.1667, 0.1195], ["C", 0.3333, 0.5, 0.1195], ["C", 0.5, 0.8333, 0.1195], ["C", 0.5, 0.3333, 0.1195], ["C", 0.6667, 0.6667, 0.1195], ["C", 0.8333, 0.0, 0.1195], ["C", 0.6667, 0.1667, 0.1195], ["C", 0.8333, 0.5, 0.1195], ["C", 0.0, 0.8333, 0.1195], ["C", 0.0, 0.3333, 0.1195], ["Si", 0.1667, 0.6667, 0.1593], ["Si", 0.3333, 0.0, 0.1593], ["Si", 0.1667, 0.1667, 0.1593], ["Si", 0.3333, 0.5, 0.1593], ["Si", 0.5, 0.8333, 0.1593], ["Si", 0.5, 0.3333, 0.1593], ["Si", 0.6667, 0.6667, 0.1593], ["Si", 0.8333, 0.0, 0.1593], ["Si", 0.6667, 0.1667, 0.1593], ["Si", 0.8333, 0.5, 0.1593], ["Si", 0.0, 0.8333, 0.1593], ["Si", 0.0, 0.3333, 0.1593], ["C", 1.0, 0.5, 0.1725], ["C", 0.1667, 0.8333, 0.1725], ["C", 0.0, 0.0, 0.1725], ["C", 0.1667, 0.3333, 0.1725], ["C", 0.3333, 0.6667, 0.1725], ["C", 0.3333, 0.1667, 0.1725], ["C", 0.5, 0.5, 0.1725], ["C", 0.6667, 0.8333, 0.1725], ["C", 0.5, 1.0, 0.1725], ["C", 0.6667, 0.3333, 0.1725], ["C", 0.8333, 0.6667, 0.1725], ["C", 0.8333, 0.1667, 0.1725], ["Si", 1.0, 0.5, 0.2124], ["Si", 0.1667, 0.8333, 0.2124], ["Si", 0.0, 0.0, 0.2124], ["Si", 0.1667, 0.3333, 0.2124], ["Si", 0.3333, 0.6667, 0.2124], ["Si", 0.3333, 0.1667, 0.2124], ["Si", 0.5, 0.5, 0.2124], ["Si", 0.6667, 0.8333, 0.2124], ["Si", 0.5, 1.0, 0.2124], ["Si", 0.6667, 0.3333, 0.2124], ["Si", 0.8333, 0.6667, 0.2124], ["Si", 0.8333, 0.1667, 0.2124], ["C", 0.1667, 0.6667, 0.2257], ["C", 0.3333, 0.0, 0.2257], ["C", 0.1667, 0.1667, 0.2257], ["C", 0.3333, 0.5, 0.2257], ["C", 0.5, 0.8333, 0.2257], ["C", 0.5, 0.3333, 0.2257], ["C", 0.6667, 0.6667, 0.2257], ["C", 0.8333, 0.0, 0.2257], ["C", 0.6667, 0.1667, 0.2257], ["C", 0.8333, 0.5, 0.2257], ["C", 0.0, 0.8333, 0.2257], ["C", 0.0, 0.3333, 0.2257], ["H", 0.1667, 0.6667, 0.2483], ["H", 0.3333, 0.0, 0.2483], ["H", 0.1667, 0.1667, 0.2483], ["H", 0.3333, 0.5, 0.2483], ["H", 0.5, 0.8333, 0.2483], ["H", 0.5, 0.3333, 0.2483], ["H", 0.6667, 0.6667, 0.2483], ["H", 0.8333, 0.0, 0.2483], ["H", 0.6667, 0.1667, 0.2483], ["H", 0.8333, 0.5, 0.2483], ["H", 0.0, 0.8333, 0.2483], ["H", 0.0, 0.3333, 0.2483], ["O", 0.8455, 0.1652, 0.615], ["O", 0.4976, 0.5267, 0.6116], ["O", 0.6922, 0.8949, 0.73], ["O", 0.3106, 0.6553, 0.6113], ["O", 0.6737, 0.9467, 0.8749], ["O", 0.243, 0.9909, 0.7901], ["Nd", 0.8964, 0.4369, 0.7157], ["Nd", 0.6758, 0.6798, 0.935], ["O", 0.9539, 0.0072, 0.6929], ["O", 0.9817, 0.9302, 0.7595], ["O", 0.8271, 0.6199, 0.7173], ["O", 0.852, 0.6665, 0.9661], ["Al", 0.3399, 0.5193, 0.9453], ["O", 0.8913, 0.1952, 0.8376], ["O", 0.9979, 0.5118, 0.9681], ["O", 0.8639, 0.3787, 0.6679], ["O", 0.2854, 0.4353, 0.667], ["Nd", 0.841, 0.7528, 0.7963], ["O", 0.9336, 0.1332, 0.9093], ["Nd", 0.9472, 0.1221, 0.7325], ["Nd", 0.4626, 0.7154, 0.6457], ["O", 0.2721, 0.8823, 0.6835], ["O", 0.1848, 0.3311, 0.611], ["Al", 0.6622, 0.4404, 0.7702], ["Nd", 0.9424, 0.4081, 0.8042], ["Nd", 0.3987, 0.413, 0.8752], ["O", 0.4993, 0.9952, 0.9639], ["Nd", 0.505, 0.8209, 0.8359], ["O", 0.6549, 0.841, 0.6132], ["O", 0.044, 0.6401, 0.9179], ["Al", 0.6362, 0.9886, 0.7084], ["O", 0.4771, 0.5029, 0.9654], ["O", 0.9952, 0.8012, 0.6626], ["O", 0.7461, 0.1681, 0.7213], ["O", 0.7851, 0.3272, 0.9071], ["O", 0.5607, 0.1535, 0.8228], ["O", 0.6222, 0.6409, 0.6679], ["O", 0.4782, 0.1761, 0.6722], ["O", 0.2592, 0.8102, 0.8374], ["Nd", 0.5391, 0.2501, 0.9299], ["Nd", 0.8995, 0.9678, 0.8687], ["Al", 0.3058, 0.7812, 0.7091], ["O", 0.2422, 0.1532, 0.8831], ["O", 0.6762, 0.3473, 0.9666], ["Nd", 0.2407, 0.7692, 0.7783], ["O", 0.9728, 0.527, 0.8505], ["Al", 0.392, 0.0556, 0.6991], ["O", 0.0129, 0.6672, 0.8002], ["O", 0.8165, 0.6947, 0.6113], ["O", 0.667, 0.3538, 0.6156], ["O", 0.7618, 0.8958, 0.8203], ["Nd", 0.833, 0.5642, 0.8838], ["Nd", 0.6071, 0.1048, 0.7693], ["O", 0.3349, 0.169, 0.9636], ["Nd", 0.3641, 0.4612, 0.794], ["Nd", 0.7027, 0.179, 0.8669], ["O", 0.7941, 0.3906, 0.7626], ["Al", 0.1296, 0.0565, 0.7801], ["O", 0.6347, 0.5917, 0.7672], ["O", 0.1865, 0.5209, 0.7921], ["O", 0.5786, 0.4694, 0.9094], ["O", 0.345, 0.185, 0.613], ["O", 0.9915, 0.9958, 0.9649], ["Nd", 0.6571, 0.1566, 0.6435], ["O", 0.1229, 0.7808, 0.6101], ["Al", 0.0688, 0.7025, 0.8363], ["O", 0.3892, 0.2981, 0.8262], ["Nd", 0.4594, 0.381, 0.6465], ["O", 0.6688, 0.8475, 0.9663], ["Nd", 0.8984, 0.5797, 0.6382], ["O", 0.6943, 0.4638, 0.8074], ["O", 0.1541, 0.7122, 0.7307], ["O", 0.2859, 0.1005, 0.7197], ["Nd", 0.8374, 0.8849, 0.6468], ["O", 0.0488, 0.0688, 0.8124], ["Al", 0.0049, 0.6653, 0.9522], ["O", 0.3669, 0.6614, 0.7031], ["O", 0.9922, 0.8077, 0.8473], ["O", 0.0866, 0.3744, 0.7132], ["O", 0.8497, 0.1525, 0.7805], ["O", 0.4842, 0.8763, 0.7894], ["Nd", 0.0519, 0.3351, 0.6445], ["O", 0.0064, 0.4793, 0.6123], ["Nd", 0.7031, 0.0129, 0.9306], ["Nd", 0.0329, 0.8482, 0.7102], ["O", 0.0236, 0.0024, 0.6138], ["O", 0.4372, 0.5835, 0.8367], ["O", 0.8428, 0.1851, 0.9646], ["O", 0.4529, 0.6826, 0.9221], ["O", 0.5024, 0.2876, 0.759], ["Nd", 0.3358, 0.819, 0.9288], ["O", 0.2452, 0.404, 0.9155], ["O", 0.3843, 0.4224, 0.7229], ["O", 0.2097, 0.2272, 0.7638], ["O", 0.31, 0.6468, 0.9665], ["O", 0.6227, 0.9527, 0.6726], ["Nd", 0.2266, 0.9672, 0.6374], ["O", 0.1609, 0.8196, 0.9656], ["O", 0.4602, 0.9597, 0.7215], ["O", 0.1768, 0.352, 0.9656], ["O", 0.8386, 0.7838, 0.8993], ["Al", 0.5665, 0.3217, 0.8277], ["Nd", 0.259, 0.0414, 0.8393], ["Nd", 0.6269, 0.6589, 0.717], ["O", 0.4693, 0.9856, 0.6151], ["Al", 0.2693, 0.4661, 0.7028], ["O", 0.6152, 0.3599, 0.8631], ["Nd", 0.9989, 0.3744, 0.9284], ["Al", 0.3499, 0.2593, 0.7394], ["O", 0.5083, 0.0354, 0.9069], ["Nd", 0.1445, 0.145, 0.9312], ["Al", 0.8855, 0.0797, 0.8105]]}, "structure_after_r2scan": {"lattice_angstrom": [[9.228, 5.328, 0.0], [-9.228, 5.328, 0.0], [0.0, 0.0, 47.417]], "sites_fractional": [["Si", 0.998, 0.5021, 0.5782], ["Si", 0.1619, 0.8249, 0.5754], ["Si", 0.0079, 0.0007, 0.5785], ["Si", 0.1729, 0.3307, 0.5767], ["Si", 0.3257, 0.6596, 0.5788], ["Si", 0.3339, 0.1673, 0.5776], ["Si", 0.5004, 0.5065, 0.5775], ["Si", 0.6674, 0.8353, 0.5789], ["Si", 0.4939, 0.9956, 0.58], ["Si", 0.6659, 0.3377, 0.5808], ["Si", 0.8327, 0.6729, 0.578], ["Si", 0.8416, 0.1692, 0.5799], ["C", 0.1646, 0.6614, 0.5634], ["C", 0.332, 0.9986, 0.565], ["C", 0.1687, 0.1647, 0.5636], ["C", 0.3337, 0.5005, 0.5639], ["C", 0.497, 0.8311, 0.5664], ["C", 0.5014, 0.3363, 0.5658], ["C", 0.6669, 0.6704, 0.5644], ["C", 0.8371, 0.0013, 0.5662], ["C", 0.6675, 0.1672, 0.5683], ["C", 0.8308, 0.5017, 0.5659], ["C", 0.9995, 0.8333, 0.5638], ["C", 0.003, 0.3353, 0.5657], ["Si", 0.1663, 0.6649, 0.5244], ["Si", 0.3332, 0.9998, 0.525], ["Si", 0.1669, 0.1658, 0.5245], ["Si", 0.3334, 0.5004, 0.5246], ["Si", 0.4991, 0.8326, 0.5257], ["Si", 0.5006, 0.3341, 0.5254], ["Si", 0.6666, 0.6676, 0.5249], ["Si", 0.8342, 0.0002, 0.5256], ["Si", 0.6669, 0.1668, 0.5263], ["Si", 0.8325, 0.5001, 0.5255], ["Si", 0.9994, 0.8334, 0.5246], ["Si", 0.0005, 0.3337, 0.5254], ["C", 0.1667, 0.5, 0.5117], ["C", 0.3333, 0.8333, 0.5117], ["C", 0.1667, 1.0, 0.5117], ["C", 0.3333, 0.3333, 0.5117], ["C", 0.5, 0.6667, 0.5117], ["C", 0.5, 0.1667, 0.5117], ["C", 0.6667, 0.5, 0.5117], ["C", 0.8333, 0.8333, 0.5117], ["C", 0.6667, 1.0, 0.5117], ["C", 0.8333, 0.3333, 0.5117], ["C", 0.0, 0.6667, 0.5117], ["C", 0.0, 0.1667, 0.5117], ["Si", 0.1667, 0.5, 0.4717], ["Si", 0.3333, 0.8333, 0.4717], ["Si", 0.1667, 1.0, 0.4717], ["Si", 0.3333, 0.3333, 0.4717], ["Si", 0.5, 0.6667, 0.4717], ["Si", 0.5, 0.1667, 0.4717], ["Si", 0.6667, 0.5, 0.4717], ["Si", 0.8333, 0.8333, 0.4717], ["Si", 0.6667, 1.0, 0.4717], ["Si", 0.8333, 0.3333, 0.4717], ["Si", 0.0, 0.6667, 0.4717], ["Si", 0.0, 0.1667, 0.4717], ["C", 0.1667, 0.6667, 0.4584], ["C", 0.3333, 0.0, 0.4584], ["C", 0.1667, 0.1667, 0.4584], ["C", 0.3333, 0.5, 0.4584], ["C", 0.5, 0.8333, 0.4584], ["C", 0.5, 0.3333, 0.4584], ["C", 0.6667, 0.6667, 0.4584], ["C", 0.8333, 0.0, 0.4584], ["C", 0.6667, 0.1667, 0.4584], ["C", 0.8333, 0.5, 0.4584], ["C", 0.0, 0.8333, 0.4584], ["C", 0.0, 0.3333, 0.4584], ["Si", 0.1667, 0.6667, 0.4186], ["Si", 0.3333, 0.0, 0.4186], ["Si", 0.1667, 0.1667, 0.4186], ["Si", 0.3333, 0.5, 0.4186], ["Si", 0.5, 0.8333, 0.4186], ["Si", 0.5, 0.3333, 0.4186], ["Si", 0.6667, 0.6667, 0.4186], ["Si", 0.8333, 0.0, 0.4186], ["Si", 0.6667, 0.1667, 0.4186], ["Si", 0.8333, 0.5, 0.4186], ["Si", 0.0, 0.8333, 0.4186], ["Si", 0.0, 0.3333, 0.4186], ["C", 1.0, 0.5, 0.4055], ["C", 0.1667, 0.8333, 0.4055], ["C", 0.0, 0.0, 0.4055], ["C", 0.1667, 0.3333, 0.4055], ["C", 0.3333, 0.6667, 0.4055], ["C", 0.3333, 0.1667, 0.4055], ["C", 0.5, 0.5, 0.4055], ["C", 0.6667, 0.8333, 0.4055], ["C", 0.5, 1.0, 0.4055], ["C", 0.6667, 0.3333, 0.4055], ["C", 0.8333, 0.6667, 0.4055], ["C", 0.8333, 0.1667, 0.4055], ["Si", 1.0, 0.5, 0.3655], ["Si", 0.1667, 0.8333, 0.3655], ["Si", 0.0, 0.0, 0.3655], ["Si", 0.1667, 0.3333, 0.3655], ["Si", 0.3333, 0.6667, 0.3655], ["Si", 0.3333, 0.1667, 0.3655], ["Si", 0.5, 0.5, 0.3655], ["Si", 0.6667, 0.8333, 0.3655], ["Si", 0.5, 1.0, 0.3655], ["Si", 0.6667, 0.3333, 0.3655], ["Si", 0.8333, 0.6667, 0.3655], ["Si", 0.8333, 0.1667, 0.3655], ["C", 0.1667, 0.6667, 0.3522], ["C", 0.3333, 0.0, 0.3522], ["C", 0.1667, 0.1667, 0.3522], ["C", 0.3333, 0.5, 0.3522], ["C", 0.5, 0.8333, 0.3522], ["C", 0.5, 0.3333, 0.3522], ["C", 0.6667, 0.6667, 0.3522], ["C", 0.8333, 0.0, 0.3522], ["C", 0.6667, 0.1667, 0.3522], ["C", 0.8333, 0.5, 0.3522], ["C", 0.0, 0.8333, 0.3522], ["C", 0.0, 0.3333, 0.3522], ["H", 0.1667, 0.6667, 0.3297], ["H", 0.3333, 0.0, 0.3297], ["H", 0.1667, 0.1667, 0.3297], ["H", 0.3333, 0.5, 0.3297], ["H", 0.5, 0.8333, 0.3297], ["H", 0.5, 0.3333, 0.3297], ["H", 0.6667, 0.6667, 0.3297], ["H", 0.8333, 0.0, 0.3297], ["H", 0.6667, 0.1667, 0.3297], ["H", 0.8333, 0.5, 0.3297], ["H", 0.0, 0.8333, 0.3297], ["H", 0.0, 0.3333, 0.3297], ["Si", 0.9987, 0.4988, 0.0025], ["Si", 0.1675, 0.833, 0.0001], ["Si", 0.9986, 0.9992, 0.9984], ["Si", 0.166, 0.3336, 0.0001], ["Si", 0.3283, 0.6623, 0.0009], ["Si", 0.334, 0.1669, 0.9976], ["Si", 0.4941, 0.4972, 0.0], ["Si", 0.6678, 0.8353, 0.9994], ["Si", 0.5007, 0.9987, 0.9984], ["Si", 0.6683, 0.3356, 1.0], ["Si", 0.8357, 0.6659, 0.0006], ["Si", 0.8337, 0.1688, 0.9987], ["C", 0.166, 0.6672, 0.0141], ["C", 0.3342, 0.0005, 0.0116], ["C", 0.1671, 0.1663, 0.0119], ["C", 0.3311, 0.4987, 0.014], ["C", 0.4984, 0.8314, 0.0123], ["C", 0.4986, 0.3328, 0.0124], ["C", 0.6662, 0.6655, 0.0117], ["C", 0.8335, 0.0016, 0.0125], ["C", 0.6661, 0.166, 0.0123], ["C", 0.833, 0.5002, 0.0144], ["C", 0.0009, 0.834, 0.0128], ["C", 0.9995, 0.3322, 0.0132], ["Si", 0.1667, 0.6671, 0.0536], ["Si", 0.3336, 0.0003, 0.0524], ["Si", 0.1669, 0.1665, 0.0524], ["Si", 0.3328, 0.4994, 0.0534], ["Si", 0.4998, 0.8333, 0.0527], ["Si", 0.4992, 0.3328, 0.0526], ["Si", 0.6666, 0.6663, 0.0527], ["Si", 0.8334, 0.0006, 0.0526], ["Si", 0.6664, 0.166, 0.0525], ["Si", 0.833, 0.5, 0.0536], ["Si", 0.0003, 0.8337, 0.0529], ["Si", 0.9997, 0.3325, 0.0532], ["C", 0.1667, 0.5, 0.0663], ["C", 0.3333, 0.8333, 0.0663], ["C", 0.1667, 1.0, 0.0663], ["C", 0.3333, 0.3333, 0.0663], ["C", 0.5, 0.6667, 0.0663], ["C", 0.5, 0.1667, 0.0663], ["C", 0.6667, 0.5, 0.0663], ["C", 0.8333, 0.8333, 0.0663], ["C", 0.6667, 1.0, 0.0663], ["C", 0.8333, 0.3333, 0.0663], ["C", 0.0, 0.6667, 0.0663], ["C", 0.0, 0.1667, 0.0663], ["Si", 0.1667, 0.5, 0.1062], ["Si", 0.3333, 0.8333, 0.1062], ["Si", 0.1667, 1.0, 0.1062], ["Si", 0.3333, 0.3333, 0.1062], ["Si", 0.5, 0.6667, 0.1062], ["Si", 0.5, 0.1667, 0.1062], ["Si", 0.6667, 0.5, 0.1062], ["Si", 0.8333, 0.8333, 0.1062], ["Si", 0.6667, 1.0, 0.1062], ["Si", 0.8333, 0.3333, 0.1062], ["Si", 0.0, 0.6667, 0.1062], ["Si", 0.0, 0.1667, 0.1062], ["C", 0.1667, 0.6667, 0.1195], ["C", 0.3333, 0.0, 0.1195], ["C", 0.1667, 0.1667, 0.1195], ["C", 0.3333, 0.5, 0.1195], ["C", 0.5, 0.8333, 0.1195], ["C", 0.5, 0.3333, 0.1195], ["C", 0.6667, 0.6667, 0.1195], ["C", 0.8333, 0.0, 0.1195], ["C", 0.6667, 0.1667, 0.1195], ["C", 0.8333, 0.5, 0.1195], ["C", 0.0, 0.8333, 0.1195], ["C", 0.0, 0.3333, 0.1195], ["Si", 0.1667, 0.6667, 0.1593], ["Si", 0.3333, 0.0, 0.1593], ["Si", 0.1667, 0.1667, 0.1593], ["Si", 0.3333, 0.5, 0.1593], ["Si", 0.5, 0.8333, 0.1593], ["Si", 0.5, 0.3333, 0.1593], ["Si", 0.6667, 0.6667, 0.1593], ["Si", 0.8333, 0.0, 0.1593], ["Si", 0.6667, 0.1667, 0.1593], ["Si", 0.8333, 0.5, 0.1593], ["Si", 0.0, 0.8333, 0.1593], ["Si", 0.0, 0.3333, 0.1593], ["C", 1.0, 0.5, 0.1725], ["C", 0.1667, 0.8333, 0.1725], ["C", 0.0, 0.0, 0.1725], ["C", 0.1667, 0.3333, 0.1725], ["C", 0.3333, 0.6667, 0.1725], ["C", 0.3333, 0.1667, 0.1725], ["C", 0.5, 0.5, 0.1725], ["C", 0.6667, 0.8333, 0.1725], ["C", 0.5, 1.0, 0.1725], ["C", 0.6667, 0.3333, 0.1725], ["C", 0.8333, 0.6667, 0.1725], ["C", 0.8333, 0.1667, 0.1725], ["Si", 1.0, 0.5, 0.2124], ["Si", 0.1667, 0.8333, 0.2124], ["Si", 0.0, 0.0, 0.2124], ["Si", 0.1667, 0.3333, 0.2124], ["Si", 0.3333, 0.6667, 0.2124], ["Si", 0.3333, 0.1667, 0.2124], ["Si", 0.5, 0.5, 0.2124], ["Si", 0.6667, 0.8333, 0.2124], ["Si", 0.5, 1.0, 0.2124], ["Si", 0.6667, 0.3333, 0.2124], ["Si", 0.8333, 0.6667, 0.2124], ["Si", 0.8333, 0.1667, 0.2124], ["C", 0.1667, 0.6667, 0.2257], ["C", 0.3333, 0.0, 0.2257], ["C", 0.1667, 0.1667, 0.2257], ["C", 0.3333, 0.5, 0.2257], ["C", 0.5, 0.8333, 0.2257], ["C", 0.5, 0.3333, 0.2257], ["C", 0.6667, 0.6667, 0.2257], ["C", 0.8333, 0.0, 0.2257], ["C", 0.6667, 0.1667, 0.2257], ["C", 0.8333, 0.5, 0.2257], ["C", 0.0, 0.8333, 0.2257], ["C", 0.0, 0.3333, 0.2257], ["H", 0.1667, 0.6667, 0.2483], ["H", 0.3333, 0.0, 0.2483], ["H", 0.1667, 0.1667, 0.2483], ["H", 0.3333, 0.5, 0.2483], ["H", 0.5, 0.8333, 0.2483], ["H", 0.5, 0.3333, 0.2483], ["H", 0.6667, 0.6667, 0.2483], ["H", 0.8333, 0.0, 0.2483], ["H", 0.6667, 0.1667, 0.2483], ["H", 0.8333, 0.5, 0.2483], ["H", 0.0, 0.8333, 0.2483], ["H", 0.0, 0.3333, 0.2483], ["O", 0.8625, 0.1798, 0.6151], ["O", 0.5009, 0.5239, 0.6119], ["O", 0.7119, 0.8703, 0.7269], ["O", 0.307, 0.6382, 0.6135], ["O", 0.6774, 0.9444, 0.872], ["O", 0.2593, 0.9704, 0.7922], ["Nd", 0.9131, 0.4071, 0.7152], ["Nd", 0.6657, 0.6581, 0.9355], ["O", 0.9718, 0.9866, 0.6934], ["O", 0.009, 0.9212, 0.7583], ["O", 0.8596, 0.5934, 0.7049], ["O", 0.8517, 0.6649, 0.9651], ["Al", 0.3378, 0.5144, 0.9451], ["O", 0.9175, 0.1821, 0.8376], ["O", 0.9973, 0.5067, 0.9678], ["O", 0.8747, 0.3615, 0.668], ["O", 0.3016, 0.4364, 0.6656], ["Nd", 0.868, 0.746, 0.795], ["O", 0.9324, 0.1193, 0.9087], ["Nd", 0.9685, 0.1015, 0.7318], ["Nd", 0.4863, 0.697, 0.6443], ["O", 0.2862, 0.8709, 0.6848], ["O", 0.1897, 0.3211, 0.6105], ["Al", 0.6896, 0.4327, 0.7688], ["Nd", 0.963, 0.3855, 0.8048], ["Nd", 0.4005, 0.3832, 0.8758], ["O", 0.5019, 0.9932, 0.9633], ["Nd", 0.5155, 0.7966, 0.8371], ["O", 0.6687, 0.8408, 0.6139], ["O", 0.0352, 0.6235, 0.9175], ["Al", 0.6605, 0.9736, 0.7069], ["O", 0.4733, 0.4975, 0.9652], ["O", 0.015, 0.7998, 0.661], ["O", 0.775, 0.1502, 0.7219], ["O", 0.7863, 0.3106, 0.9069], ["O", 0.6452, 0.1958, 0.817], ["O", 0.6486, 0.6122, 0.6646], ["O", 0.4871, 0.1654, 0.6705], ["O", 0.2652, 0.7877, 0.8398], ["Nd", 0.5422, 0.2293, 0.9311], ["Nd", 0.8961, 0.9482, 0.8703], ["Al", 0.3332, 0.7783, 0.7107], ["O", 0.2323, 0.1298, 0.8843], ["O", 0.6783, 0.3483, 0.9661], ["Nd", 0.2562, 0.7519, 0.7817], ["O", 0.9623, 0.4975, 0.8508], ["Al", 0.4105, 0.0487, 0.6987], ["O", 0.0223, 0.6442, 0.8019], ["O", 0.8302, 0.6895, 0.6122], ["O", 0.6622, 0.3459, 0.6167], ["O", 0.7778, 0.8771, 0.821], ["Nd", 0.8271, 0.5414, 0.8851], ["Nd", 0.6384, 0.0985, 0.7695], ["O", 0.3382, 0.1682, 0.9625], ["Nd", 0.3737, 0.4296, 0.7981], ["Nd", 0.7331, 0.1825, 0.8647], ["O", 0.8188, 0.3757, 0.7656], ["Al", 0.1563, 0.0432, 0.7797], ["O", 0.7293, 0.6058, 0.7578], ["O", 0.2063, 0.5023, 0.7942], ["O", 0.5753, 0.444, 0.9097], ["O", 0.3399, 0.1692, 0.6125], ["O", 0.9988, 0.9972, 0.9643], ["Nd", 0.6719, 0.1487, 0.6426], ["O", 0.15, 0.7959, 0.6088], ["Al", 0.0723, 0.6767, 0.8384], ["O", 0.3902, 0.2606, 0.828], ["Nd", 0.4495, 0.3548, 0.6435], ["O", 0.6732, 0.8397, 0.9648], ["Nd", 0.8551, 0.5619, 0.647], ["O", 0.6551, 0.4677, 0.8043], ["O", 0.191, 0.719, 0.7345], ["O", 0.3022, 0.0918, 0.7192], ["Nd", 0.8638, 0.8894, 0.6456], ["O", 0.0649, 0.0462, 0.8116], ["Al", 0.0036, 0.659, 0.9518], ["O", 0.3877, 0.6555, 0.7018], ["O", 0.0043, 0.7926, 0.8486], ["O", 0.109, 0.3631, 0.7144], ["O", 0.8714, 0.1346, 0.7806], ["O", 0.501, 0.8715, 0.7923], ["Nd", 0.0827, 0.3911, 0.6389], ["O", 0.9879, 0.5005, 0.6131], ["Nd", 0.7038, 0.0047, 0.9306], ["Nd", 0.0554, 0.8309, 0.7083], ["O", 0.0298, 0.0014, 0.613], ["O", 0.4437, 0.5564, 0.8396], ["O", 0.8408, 0.1806, 0.9638], ["O", 0.4578, 0.6796, 0.9223], ["O", 0.5349, 0.281, 0.7552], ["Nd", 0.3382, 0.8116, 0.9303], ["O", 0.2453, 0.3986, 0.9148], ["O", 0.4115, 0.4176, 0.7213], ["O", 0.2417, 0.2189, 0.7648], ["O", 0.3091, 0.6423, 0.9662], ["O", 0.6485, 0.9453, 0.6705], ["Nd", 0.243, 0.9583, 0.6384], ["O", 0.1612, 0.8136, 0.9646], ["O", 0.4901, 0.9588, 0.7202], ["O", 0.1732, 0.3472, 0.9649], ["O", 0.8123, 0.7509, 0.8972], ["Al", 0.5802, 0.3146, 0.8264], ["Nd", 0.2422, 0.008, 0.8412], ["Nd", 0.6555, 0.6398, 0.7133], ["O", 0.4783, 0.9897, 0.6151], ["Al", 0.2901, 0.4591, 0.7021], ["O", 0.6241, 0.3453, 0.862], ["Nd", 0.9955, 0.3651, 0.9301], ["Al", 0.3754, 0.2534, 0.7383], ["O", 0.5102, 0.0194, 0.9075], ["Nd", 0.1495, 0.1503, 0.9318], ["Al", 0.9028, 0.0604, 0.8109]]}, "definitions": "The barrier for holes is the channel's valence edge less the insulator's, and that for electrons is the insulator's conduction edge less the channel's. By our own rule, the glass's valence edge passes over one filled level for every 20 anions, which in oxides usually puts it 0.2 to 0.7 eV under the highest, and with nitrogen can put it further. Its conduction edge passes over up to as many empty levels that are spread over fewer than ten atoms.", "run_times": ["r²SCAN and HSE06 on the channel's crystal in our DFT code (8 atoms): 8 s on 16 vCPUs (Intel Xeon).", "melt, quench and vibrations of the glass with PET-MAD, 6 runs (100 atoms): 1,075 to 3,062 s each on 4 vCPUs (AMD EPYC, Intel Xeon).", "r²SCAN relaxation of the glass in our DFT code, 6 runs (100 atoms): 158 to 390 s each on 16 vCPUs (AMD EPYC, Intel Xeon).", "levels of the glass in our DFT code, once with HSE06 and twice with dielectric-dependent PBE0, 6 runs (100 atoms): 225 to 413 s each on 16 vCPUs (AMD EPYC, Intel Xeon).", "melt and quench of the insulator on the channel with PET-MAD, 10 runs (280 atoms): 734 to 1,767 s each on 16 vCPUs (AMD EPYC, Intel Xeon).", "r²SCAN relaxation of the stack in our DFT code, 10 runs (376 atoms): 254 to 969 s each on 16 vCPUs (AMD EPYC, Intel Xeon)."]}